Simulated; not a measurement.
{"formula": "Np3PuO8", "space_group": "Pm-3m", "property": "band gap", "method": {"name": "HSE06, without phonons or spin–orbit coupling", "program": "dft", "known_error": "In our tests on four magnetic dioxides of actinides, HSE06 missed the measured gap by 0.3 eV on average."}, "notes": ["The least direct gap is taken within one spin.", "HSE06's band edges were sought on its k-mesh, at points where the ground state's bands lie at or near their edges, and where its own levels pointed to a narrower gap. So a place that symmetry doesn't fix is usually taken from those bands, and is only rough.", "Spin–orbit coupling, which is left out, splits a partly filled f shell, and may change this gap markedly.", "Coordinates of k are in the reciprocal axes of the conventional cell.", "The remaining notes are on the crystal's structure and ground state.", "A partly filled 5f shell has several states in r²SCAN, and a calculation can end in one that is up to 0.1 eV per atom above the lowest, with another gap and another ranking of the magnetic orders.", "The ground state's moments on neptunium and plutonium are the spins alone, without the orbital moments that spin–orbit coupling brings. The real moments on neptunium and plutonium, and their order, may be quite different, or they may vanish.", "r²SCAN puts the filled 5f levels of neptunium and plutonium too high and the empty ones too low, so the real gap may be much wider than r²SCAN's, as it was by 1.5 to 2 eV in our tests of three dioxides.", "r²SCAN can choose the wrong magnetic order, or give one to a crystal that really has none."], "caution": "The crystal's structure or ground state is in some doubt; see the notes after the results.", "structure": {"cell": {"a": 5.421}, "sites": [["Np", "3c", 0, 0.5, 0.5], ["Pu", "1a", 0, 0, 0], ["O", "8g", 0.2499, 0.2499, 0.2499]], "relaxed_in": "r²SCAN", "starting_structure": "a guess, made by putting other elements into another crystal's structure, and relaxing or resizing it with learned potentials"}, "values": {"band_gap_eV": 1.98, "gap_type": "indirect", "valence_top_at": "Γ", "conduction_bottom_at": "X", "least_direct_gap_eV": 2.19, "least_direct_gap_at": "near k = (0.25, 0, 0)", "band_gap_with_spin_orbit_eV": null}, "ground_state": {"method": "r²SCAN", "program": "dft", "energy_above_hull_meV_per_atom": 7, "band_gap_eV": 0.18, "band_gap_with_spin_orbit_eV": 0.18, "magnetic_order": "ferrimagnetic", "kind_of_order_is_decided_in_this_method": false}, "notes_on_the_results": {"notes": ["Both edges belong to the majority spin.", "HSE06 with spin–orbit coupling isn't set up here for magnets. The change that the coupling makes in r²SCAN would leave a gap of 1.99 eV, but what it does to this partly filled shell there needn't hold in HSE06.", "The remaining notes are on the crystal's structure and ground state.", "In its magnetic order, a distortion strains the crystal by up to 0.3%, which is averaged out in the structure that is given.", "A run with spin–orbit coupling can settle in several states, so it was started both afresh and from the saved density of a run without the coupling. The start from the density gives the values with the coupling, since it ended 23 meV per Np or Pu atom below the fresh start, which had a gap of 0.11 eV. These starts can't rule out a still lower state. Each run that read the density was on the DFT code, and its time includes a repeat of the run that saved it.", "The magnetic order is undecided, since the states that were compared may fill their orbitals differently."]}, "run_times": {"this_property": ["HSE06 single point with band energies, 2 runs (12 atoms, 54 k-points, bands at 5 k-points, spin-polarised): 3.4 to 4.0 min each on 16 vCPUs (Intel Xeon).", "PBEsol+U single point, 4 runs (12 atoms, 3×3×3 k-mesh, spin-polarised): 7 to 55 s each on 4 vCPUs (Intel Xeon), summing to 2.0 min.", "PBEsol+U search for the lowest filling of the orbitals (12 atoms, 3×3×3 k-mesh, spin-polarised, light settings): 2.0 min on 4 vCPUs (Intel Xeon).", "Together these used 2.2 vCPU-hours."]}}